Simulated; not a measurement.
{"formula": "C30H30Dy2N2O16", "space_group": "P-1", "property": "Bader charges", "method": {"name": "r²SCAN+rVV10, with Bader's analysis of the density", "program": "our DFT code", "known_error": "In our tests on ten compounds of lanthanides with 4f in the core, our DFT code's charge on the lanthanide was 0.03 to 0.08 e higher than VASP's, and no other element's differed by more."}, "notes": ["Sites are numbered by element in the order of the structure's list, and are given only where an element's atoms differ by 0.05 e or more.", "A Bader charge is not an oxidation state: in a salt it's usually smaller, and in an alloy it also counts how the atoms share the space.", "Our own script averages the atoms' charges, and gives any maximum of the density on a bond between two like atoms of a non-metal or metalloid to those atoms.", "The remaining notes are on the crystal's structure and ground state.", "Dy is calculated as trivalent, with its 4f electrons held in the core, so their moment and levels are left out. Its PAW file is pslibrary's, regenerated with an added f projector that was set by agreement with VASP.", "The gap in r²SCAN+rVV10 is usually too narrow, but the 4f levels that are left out, above all Pr's and Tb's, can really lie inside a wide gap, and make the real one narrower still."], "caution": "The crystal's structure or ground state is in some doubt; see the notes after the results.", "values": {"mean_charges_e": {"N": -1.31, "H": 0.15, "Dy": 2.3, "C": 0.46, "O": -1.27}, "charges_of_unlike_sites_e": {"H1": 0.04, "H2": 0.11, "H3": 0.08, "H4": 0.05, "H5": 0.03, "H6": 0.65, "H7": 0.08, "H8": 0.07, "H9": 0.1, "H10": 0.64, "H11": 0.09, "H12": 0.06, "H13": 0.11, "H14": 0.11, "H15": 0.07, "C1": 0.32, "C2": -0.03, "C3": -0.04, "C4": -0.04, "C5": -0.03, "C6": -0.04, "C7": -0.02, "C8": 1.69, "C9": 0.33, "C10": 1.5, "C11": 1.68, "C12": 1.7, "C13": -0.04, "C14": -0.04, "C15": -0.03, "O1": -1.27, "O2": -1.29, "O3": -1.27, "O4": -1.26, "O5": -1.27, "O6": -1.26, "O7": -1.26, "O8": -1.31}, "mean_basin_volumes_Å3": {"N": 11.3, "H": 5.7, "Dy": 12.8, "C": 9.2, "O": 15.9}}, "structure": {"cell": {"a": 8.576, "b": 10.177, "c": 10.609, "alpha": 62.79, "beta": 70.95, "gamma": 81.84}, "sites": [["N", "2i", 0.1363, 0.2319, 0.2822], ["H", "2i", -0.0108, 0.8718, 0.4887], ["H", "2i", 0.0619, 0.6953, 0.5884], ["H", "2i", 0.0469, 0.3204, 0.8956], ["H", "2i", 0.0703, 0.1435, 0.1633], ["H", "2i", 0.104, 0.8497, 0.6101], ["H", "2i", 0.0784, 0.4093, 0.6112], ["H", "2i", 0.1376, 0.1514, 0.7324], ["H", "2i", 0.1943, 0.0261, 0.2768], ["H", "2i", 0.2391, 0.6355, 0.9697], ["H", "2i", 0.2315, 0.4137, 0.6631], ["H", "2i", 0.2916, 0.9533, 0.891], ["H", "2i", 0.2837, 0.1818, 0.1093], ["H", "2i", 0.3512, 0.3521, 0.1563], ["H", "2i", 0.4649, 0.7436, 0.6999], ["H", "2i", 0.5222, 0.9503, 0.7443], ["Dy", "2i", 0.3684, 0.564, 0.3437], ["C", "2i", 0.0139, 0.7981, 0.5938], ["C", "2i", 0.024, 0.3997, 0.9407], ["C", "2i", 0.078, 0.0848, 0.8494], ["C", "2i", 0.0866, 0.8891, 0.0874], ["C", "2i", 0.1339, 0.5777, 0.9824], ["C", "2i", 0.1578, 0.4764, 0.9233], ["C", "2i", 0.1638, 0.9748, 0.937], ["C", "2i", 0.1797, 0.7668, 0.1774], ["C", "2i", 0.173, 0.1404, 0.2038], ["C", "2i", 0.2419, 0.3326, 0.2525], ["C", "2i", 0.3267, 0.4474, 0.8441], ["C", "2i", 0.4386, 0.7635, 0.444], ["C", "2i", 0.4821, 0.8558, 0.6127], ["C", "2i", 0.4711, 0.8846, 0.4742], ["C", "2i", 0.512, 0.9707, 0.6378], ["O", "2i", 0.1091, 0.6866, 0.314], ["O", "2i", 0.1829, 0.4604, 0.5804], ["O", "2i", 0.2195, 0.4019, 0.3281], ["O", "2i", 0.3272, 0.7437, 0.1167], ["O", "2i", 0.3465, 0.3633, 0.7805], ["O", "2i", 0.3721, 0.7956, 0.3443], ["O", "2i", 0.449, 0.5072, 0.8388], ["O", "2i", 0.4767, 0.6306, 0.5182]], "relaxed_in": "r²SCAN+rVV10", "starting_structure": "a measured one from the Crystallography Open Database"}, "ground_state": {"method": "r²SCAN+rVV10", "program": "our DFT code", "energy_above_hull_meV_per_atom": 147, "magnetic_order_without_4f_moments": "none"}, "notes_on_the_results": {"notes": ["The basins leave out 4% of the cell, where the density is under 0.001 electrons per bohr³.", "The remaining notes are on the crystal's structure and ground state.", "Its volume ends 5% smaller than in the measured structure from which it began."]}, "run_times": {"this_property": ["Our DFT code, r²SCAN+rVV10 single point with Bader charges (80 atoms, 60 k-points): 67 s on 16 vCPUs (AMD EPYC)."]}}